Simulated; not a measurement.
{"formula": "CeCo2Br8", "space_group": "C2/c", "property": "relaxed structure and formation energy", "method": {"name": "r²SCAN+U+rVV10 (U = 2.3 eV on Co)", "program": "dft", "known_error": "On oxides and halides with a U in our tests, it missed measured formation enthalpies by 0.03 eV per atom and volumes by 2% on average."}, "notes": ["A learned potential took the relaxation's first steps, and DFT finished it. No distortion of lower symmetry was looked for, except any that an order of spins or orbitals brings, so the crystal may be unstable against one.", "The hull is built from a list of measured and predicted phases of these elements, in the same method. Most of those were relaxed by a learned potential and then loosely by DFT, which in a few left the potential's cell as it was.", "The energies of the metals with a U, and of O₂, F₂ and Cl₂, each have a shift that is fitted to measured formation enthalpies.", "A label such as Br1 counts that element's sites, in the structure's order.", "The formation energy is relative to fcc Ce, Co's fitted energy and solid Br₂.", "Our list of phases has no other structure of this formula, so none was compared.", "r²SCAN leaves the 4f electron of trivalent Ce at the Fermi level, which can make an insulator a metal. A partly filled 4f shell has several states in r²SCAN, and a calculation can end in one that is up to 0.1 eV per atom above the lowest.", "In our tests on five chlorides and bromides, the gap in r²SCAN with a U was up to 1.5 eV too narrow.", "r²SCAN+U+rVV10 can choose the wrong magnetic order, or give one to a crystal that really has none."], "caution": "Some of these results are doubtful; see the notes after them.", "structure": {"cell": {"a": 18.577, "b": 7.891, "c": 12.893, "beta": 133.1}, "sites": [["Ce", "4e", 0, -0.0197, 0.25], ["Co", "8f", 0.0902, 0.2683, 0.5307], ["Br", "8f", 0.0788, 0.2356, 0.2001], ["Br", "8f", 0.091, 0.2735, 0.7214], ["Br", "8f", 0.1699, 0.5119, 0.5552], ["Br", "8f", 0.167, 0.0077, 0.5412]], "relaxed_in": "r²SCAN+U+rVV10 (U = 2.3 eV on Co)", "before_relaxation": {"source": "a calculated one from the Alexandria database", "space_group": "C2/c", "cell": {"a": 19.323, "b": 8.705, "c": 12.906, "beta": 130.21}, "sites": [["Ce", "4e", 0, 0.0071, 0.25], ["Co", "8f", 0.0857, 0.2445, 0.5273], ["Br", "8f", 0.0687, 0.237, 0.1808], ["Br", "8f", 0.0867, 0.2326, 0.7156], ["Br", "8f", 0.1581, 0.4632, 0.548], ["Br", "8f", 0.1593, 0.0202, 0.5287]]}}, "values": {"formation_energy_eV_per_atom": -1.064, "energy_above_hull_meV_per_atom": 104, "band_gap_eV": 0.49, "gap_is_direct": true, "least_direct_gap_eV": 0.49, "density_g_per_cm3": 4.32, "volume_Å3_per_atom": 31.36, "magnetic_order": "antiferromagnetic", "kind_of_order_is_decided_in_this_method": false, "net_moment_μB_per_formula_unit": 0.0, "dimensions_of_bonding": 1, "is_polar": false, "nearest_neighbours_Å": {"Co–Br": 2.31, "Ce–Br": 2.8}, "neighbours": {"Ce": "6 Br (4 at 2.80 and 2 at 2.81 Å) [CeBr₆ octahedron, angles 85 to 95°]", "Co": "4 Br (1 at 2.31 and 3 at 2.45 Å) [CoBr₄ tetrahedron, angles 101 to 115°]", "Br1": "1 Co at 2.45 Å and 1 Ce at 2.81 Å", "Br2": "1 Co at 2.45 Å and 1 Ce at 2.80 Å", "Br3": "1 Co at 2.31 Å", "Br4": "1 Co at 2.45 Å and 1 Ce at 2.80 Å"}, "shortest_distances_of_other_pairs_Å": {"Ce–Co": 3.57}, "lowest_mixture_of_other_formulas": [{"formula": "CoBr2", "space_group": "P-3m1", "share_of_atoms": 0.545, "formation_energy_eV_per_atom": -0.679, "structure_is_from": "the Materials Project"}, {"formula": "CeBr4", "space_group": "I4_1/a", "share_of_atoms": 0.455, "formation_energy_eV_per_atom": -1.754, "structure_is_by_analogy": true}], "energy_above_that_mixture_meV_per_atom": 104}, "notes_on_the_results": {"notes": ["The crystal's relaxation moved far from the starting structure.", "Through its 6 Br, Ce shares edges with 2 Co, and corners with 2 Co. Through its 4 Br, Co shares an edge with 1 Ce, and a corner with 1 Ce.", "The strongest bonds, judged by their lengths, form chains, and the shortest contact between those is Br–Br at 3.77 Å.", "The magnetic order is undecided, since the lowest states are too close to rank with confidence.", "Occupations of the d shells' natural orbitals, out of 1 for each spin, with U = 2.3 eV on Co: Co, majority 1.00 × 3, 0.99 × 2 and minority 0.99, 0.98, 0.16, 0.12, 0.10.", "The electrons with a U may settle in several states, and this is the lowest that a search found in this cell.", "The band gap is direct, at the zone-boundary point k = (1, 0, 0). The conduction bands are as low at the zone-boundary point k = (0.5, 0.5, 0), to within 0.01 eV. Here k is in the reciprocal axes of the conventional cell.", "Its Ce comes out tetravalent, with no moment, which is doubtful in a compound without N, O, F or Cl: in our tests Ce was trivalent in all 30 such compounds that had a gap and a measured structure, though most of their formulas ask for that. So the real crystal, if it exists, may have moments on Ce, and then a narrower gap or none, whatever the method's usual error."]}, "run_times": {"relaxation_and_ground_state": ["The learned potential PET-OMat, first guess at the structure, which DFT may not use (22 atoms): 11 s on 4 vCPUs (AMD EPYC).", "r²SCAN+U+rVV10 single point, 23 runs: from 25 s (22 atoms, 12 k-points, spin-polarised, light settings) to 5.2 min (22 atoms, 36 k-points, light settings) on 16 vCPUs, summing to 26 min.", "r²SCAN+U+rVV10 search for the lowest filling of the orbitals, 2 runs (22 atoms, spin-polarised, light settings): 70 s (9 k-points) and 1.9 min (4 k-points) on 4 vCPUs (AMD EPYC).", "r²SCAN+U+rVV10 relaxation, 5 runs (22 atoms, spin-polarised): from 2.4 min (60 k-points, 2 steps) to 14 min (24 k-points, 13 steps) on 16 vCPUs, summing to 28 min.", "r²SCAN+U+rVV10 single point with band energies, 2 runs (22 atoms, 60 k-points, spin-polarised): 1.8 min (bands at 14 k-points) and 2.8 min (bands at 85 k-points) on 16 vCPUs (AMD EPYC).", "Together these used 16 vCPU-hours."]}}